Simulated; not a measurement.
{"formula": "VOF3", "space_group": "P1", "property": "band gap", "method": {"name": "HSE06, without phonons or spin–orbit coupling, but for the values that name the coupling", "program": "dft"}, "notes": ["HSE06's band edges were sought on its k-mesh, at points where the ground state's bands lie at or near their edges, and where its own levels pointed to a narrower gap. So a place that symmetry doesn't fix is usually taken from those bands, and is only rough.", "Coordinates of k are in the reciprocal axes of the conventional cell."], "caution": "The crystal's structure or ground state is in some doubt; see the notes after the results.", "values": {"band_gap_eV": 4.88, "gap_type": "indirect, but nearly direct", "valence_top_at": "zone-boundary point k = (0.5, 0.5, 0)", "conduction_bottom_at": "near k = (0.17, 0.25, 0.5)", "least_direct_gap_eV": 4.89, "least_direct_gap_at": "zone-boundary point k = (0.5, 0.5, 0)", "band_gap_with_spin_orbit_eV": 4.88}, "structure": {"cell": {"a": 5.564, "b": 4.798, "c": 9.208, "alpha": 79.87, "beta": 87.47, "gamma": 88.36}, "sites": [["V", "1a", 0, 0, 0], ["V", "1a", 0.0163, 0.5058, 0.5045], ["V", "1a", 0.4448, 0.7501, 0.752], ["V", "1a", 0.5152, 0.2526, 0.2513], ["O", "1a", 0.2005, 0.0944, 0.0936], ["O", "1a", 0.2178, 0.6027, 0.6022], ["O", "1a", 0.2254, 0.8507, 0.8512], ["O", "1a", 0.7237, 0.3443, 0.3402], ["F", "1a", -0.0426, 0.6428, 0.0694], ["F", "1a", -0.012, 0.1448, 0.5681], ["F", "1a", 0.2472, 0.3535, 0.3558], ["F", "1a", 0.4779, 0.8943, 0.3208], ["F", "1a", 0.4673, 0.3877, 0.814], ["F", "1a", 0.4686, 0.5342, 0.1072], ["F", "1a", 0.4738, 1.0259, 0.6034], ["F", "1a", 0.721, 0.1006, 0.0982], ["F", "1a", 0.747, 0.5954, 0.5942], ["F", "1a", 0.6951, 0.8361, 0.8411], ["F", "1a", 0.9568, 0.2818, 0.8554], ["F", "1a", 0.9906, 0.7812, 0.3559]], "relaxed_in": "r²SCAN+rVV10", "starting_structure": "a calculated one from the Materials Project"}, "ground_state": {"method": "r²SCAN+rVV10", "program": "dft", "energy_above_hull_meV_per_atom": 16, "band_gap_eV": 3.39, "magnetic_order": "none"}, "notes_on_the_results": {"notes": ["Spin–orbit coupling doesn't change the gap in r²SCAN on this structure, and so is taken not to change HSE06's.", "The remaining notes are on the crystal's structure and ground state.", "The crystal's relaxation moved far from the starting structure.", "The crystal lies 16 meV per atom above another structure of this formula, one from our own calculations in space group P2_1/c."], "on_the_method": {"known_error": "In our tests on 35 oxides of early transition metals to which it gave over 4 eV, HSE06's gap was always wider than the measured one, mostly an edge of absorption, by 1.0 eV on average."}}, "run_times": {"this_property": ["HSE06 single point with band energies (20 atoms, 24 k-points, bands at 4 k-points): 48 s on 16 vCPUs (Intel Xeon).", "r²SCAN single point (20 atoms, 40 k-points): 27 s on 4 vCPUs (Intel Xeon).", "r²SCAN single point (20 atoms, 160 k-points): 22 s on 16 vCPUs (Intel Xeon).", "r²SCAN single point with band energies, 2 runs (20 atoms, 40 k-points): 8 s (bands at 38 k-points) and 13 s (bands at 153 k-points) on 16 vCPUs (Intel Xeon).", "r²SCAN+SOC single point with band energies (20 atoms, 40 k-points, with a search for the band edges over many further k-points): 1.7 min on 16 vCPUs (Intel Xeon).", "Together these used 53 vCPU-minutes.", "Of these, the runs added for a study of the band edges with spin–orbit coupling (methods run: r²SCAN, r²SCAN+SOC) used 40 vCPU-minutes.", "A calculation may also rest on runs that weren't added for it."]}}